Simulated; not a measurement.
{"formula": "Ca5FeO6", "space_group": "C2/m", "property": "effective masses", "method": {"name": "r²SCAN+U without spin–orbit coupling or phonons, as the bare bands' conductivity masses, averaged over each edge's carriers at 300 K", "program": "The DFT code and BoltzTraP2 26.3.1"}, "notes": ["A carrier's mass is the harmonic mean over directions.", "The distance to the next band is the least at one k-point, among the states within 0.1 eV of the edge.", "The moments are held in their order, which a real crystal may have lost at 300 K. Another order, even of nearly the same energy, can halve or double a heavy mass.", "Values are capped at 50 mₑ. A heavier mass is only rough, and the interpolation's noise can make it far too light.", "These masses can depend strongly on the U, and with the same U two codes differed by a quarter in one of our tests. Real carriers in such a crystal may hop as small polarons, which are left out.", "The remaining notes are on the crystal's structure and ground state.", "In our tests on oxides, the gap in r²SCAN with a U missed measured ones by 0.5 eV on average, and was about as often too wide as too narrow.", "r²SCAN+U can choose the wrong magnetic order, or give one to a crystal that really has none."], "caution": "Some of these results are doubtful; see the notes after them.", "values": {"electron_mass_mₑ": 1.1, "electron_masses_by_direction_mₑ": {"at 16° from a": 0.75, "along b": 1.1, "at 16° from the normal to the ab plane": 1.5}, "electron_density_of_states_mass_mₑ": 1.8, "effective_density_of_conduction_states_at_300_K_per_cm3": 6e+19, "distance_to_the_next_conduction_band_of_its_spin_eV": 0.32, "hole_mass_mₑ": 28, "hole_masses_by_direction_mₑ": {"along b": 12, "along a": 41, "normal to the ab plane": "over 50"}, "hole_density_of_states_mass_mₑ": 18, "effective_density_of_valence_states_at_300_K_per_cm3": 1.9e+21, "distance_to_the_next_valence_band_of_its_spin_eV": 0.74}, "structure": {"cell": {"a": 5.752, "b": 10.073, "c": 5.743, "beta": 108.51}, "sites": [["Ca", "2a", 0, 0, 0], ["Ca", "4g", 0, 0.335, 0], ["Ca", "4h", 0, 0.1695, 0.5], ["Fe", "2d", 0, 0.5, 0.5], ["O", "4i", 0.2674, 0, 0.7313], ["O", "8j", 0.2484, 0.1646, 0.2476]], "relaxed_in": "r²SCAN+U (U = 2.5 eV on Fe)", "starting_structure": "a calculated one from the Alexandria database"}, "ground_state": {"method": "r²SCAN+U", "program": "dft", "energy_above_hull_meV_per_atom": 34, "magnetic_order": "antiferromagnetic", "kind_of_order_is_decided_in_this_method": false}, "notes_on_the_results": {"notes": ["Holes: 12.2 mₑ along b, 41.0 along a and 1500 normal to the ab plane, with a harmonic mean of 28.1. Their density-of-states mass, with all bands and valleys, is 17.8 mₑ. At the edge's own wavevector, the next band of its spin lies 0.82 eV lower. Among the states within 0.1 eV of the edge, that vertical distance falls to about 0.74 eV.", "The magnetic cell is twice as large as the crystal's primitive cell. That folds the bands, so the next band can be the same one, brought from another wavevector.", "The remaining notes are on the crystal's structure and ground state.", "The lowest calculated mixture of competing phases rests on the fitted energy of Fe, with which that metal's compounds are usually off by 0.1 eV for each of its atoms, and seldom by over 0.3. Alloys and other metal-rich compounds of Fe are left out in r²SCAN+U, and one of them might lower the mixture.", "The magnetic order is undecided, since the lowest states are too close to rank with confidence.", "The gap depends on the order: in r²SCAN+U and on the same k-points, another state, with a net moment of 4.0 μB per formula unit, has a gap that is 0.25 eV narrower."], "on_the_method": {"known_error": "We have no test on magnets or on bands as narrow as its holes', whose masses depend strongly on the functional and the U, and whose real carriers often hop as small polarons."}}, "run_times": {"this_property": ["r²SCAN+U single point with band energies, 5 runs (24 atoms, 147 k-points, spin-polarised): from 30 s (bands at 55 k-points) to 2.1 min (bands at 320 k-points) on 16 vCPUs, summing to 6.6 min.", "BoltzTraP2, band interpolation and Boltzmann transport (24 atoms, 6 bands, 513 irreducible k-points): 5 s on 4 vCPUs (AMD EPYC).", "Together these used 1.8 vCPU-hours."]}}